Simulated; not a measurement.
{"series": "Loss of H from SnHₙ(NMe2)₄₋ₙ as a radical, in the gas", "what_changes": "the number of H ligands, n", "about": "These values are gathered from the members' own records, and the series may have further members that aren't given here. A pair of members is compared in the methods that have both. The methods disagree on it if two put it in opposite orders, each by more than any stated margin, and it's otherwise too close to tell if one is within that margin. Signs are counted likewise. A percentage is null where the mean size is within the margin. Agreement between methods doesn't show that they're right.", "quantities": [{"quantity": "the reaction's enthalpy at 298 K, in kJ/mol", "methods_and_checks": ["Single points, in Gaussian bases, on PBE0-D3(BJ) structures, with shared vibrational and spin–orbit terms. CCSD(T) is in a triple-zeta basis, with MP2's correction to quadruple zeta. A member may never have been made. The check that follows covers only the members that are marked as within it. On 36 measured main-group bond enthalpies (nearly all to H, halogens or alkyls, and none of them to Ga or In), ωB97M-V is off by a mean of 10 kJ/mol (3.1%), and passes the marks that were set beforehand."], "members": [{"member": "SnH(NMe2)3", "note": "It's within the check.", "ωB97M-V": 288.3, "PBE0-D3(BJ)": 263.9, "r²SCAN-D4": 247.1, "ωB97M(2)": 286.5, "CCSD(T)": 286.0}, {"member": "SnH2(NMe2)2", "note": "It's within the check.", "ωB97M-V": 295.8, "PBE0-D3(BJ)": 275.6, "r²SCAN-D4": 264.7, "ωB97M(2)": 296.5, "CCSD(T)": 296.6}, {"member": "SnH3(NMe2)", "note": "It's within the check.", "ωB97M-V": 297.3, "PBE0-D3(BJ)": 280.3, "r²SCAN-D4": 275.0, "ωB97M(2)": 299.8, "CCSD(T)": 300.6}], "agreement": {"margin": 4.0, "all methods": {"on_each_member's_sign": {"agree": 3, "disagree": 0}, "on_each_pair's_order": {"agree": 2, "disagree": 0, "too_close_to_tell": 1}}, "PBE0-D3(BJ) against ωB97M-V": {"on_each_member's_sign": {"agree": 3, "disagree": 0}, "on_each_pair's_order": {"agree": 2, "disagree": 0, "too_close_to_tell": 1}, "mean_difference": -20.5, "mean_absolute_difference_as_percent_of_the_mean_size": 7.0, "mean_absolute_difference_in_changes_between_members_as_percent_of_their_mean_size": 82.2}, "r²SCAN-D4 against ωB97M-V": {"on_each_member's_sign": {"agree": 3, "disagree": 0}, "on_each_pair's_order": {"agree": 2, "disagree": 0, "too_close_to_tell": 1}, "mean_difference": -31.5, "mean_absolute_difference_as_percent_of_the_mean_size": 10.7, "mean_absolute_difference_in_changes_between_members_as_percent_of_their_mean_size": 210.0}, "ωB97M(2) against ωB97M-V": {"on_each_member's_sign": {"agree": 3, "disagree": 0}, "on_each_pair's_order": {"agree": 2, "disagree": 0, "too_close_to_tell": 1}, "mean_difference": 0.467, "mean_absolute_difference_as_percent_of_the_mean_size": 0.6, "mean_absolute_difference_in_changes_between_members_as_percent_of_their_mean_size": 47.8}, "CCSD(T) against ωB97M-V": {"on_each_member's_sign": {"agree": 3, "disagree": 0}, "on_each_pair's_order": {"agree": 2, "disagree": 0, "too_close_to_tell": 1}, "mean_difference": 0.6, "mean_absolute_difference_as_percent_of_the_mean_size": 0.7, "mean_absolute_difference_in_changes_between_members_as_percent_of_their_mean_size": 62.2}}}, {"quantity": "the length of the bond that breaks, in Å", "methods_and_checks": ["Relaxed in PBE0-D3(BJ), in the DFT code. On 33 measured gas-phase bond lengths, PBE0-D3(BJ) is off by a mean of 0.009 Å (0.5%), and passes the marks that were set beforehand."], "members": [{"member": "SnH(NMe2)3", "PBE0-D3(BJ)": 1.714}, {"member": "SnH2(NMe2)2", "PBE0-D3(BJ)": 1.718}, {"member": "SnH3(NMe2)", "PBE0-D3(BJ)": 1.721}]}]}